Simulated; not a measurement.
{"what": "The passage of one Li atom through monolayer h-BN with a Stone–Wales defect.", "series": ["Metals through monolayer h-BN with a Stone–Wales defect (the metal changes)", "Li through openings in monolayer h-BN (the opening changes)", "Li through sheets with a Stone–Wales defect (the sheet changes)"], "method": "Plane-wave PAW DFT in our DFT code, with a smooth cutoff about 510 eV, Gaussian smearing of 0.01 eV, a dipole correction and a search for lower electronic states at each minimum and top. Structures, and every value that names no other method, are from r²SCAN+rVV10 on Γ alone, at its own lattice constant. The values of HSE06+rVV10, rev-vdW-DF2, RPBE are single points at those structures, and not their own minima or saddles. HSE06's rVV10 has our DFT code's own fitted damping. RPBE has no dispersion. The periodic cell is neutral, with one guest, and the sheet free-standing, with no substrate, metal film or field. Energies are static, with no zero-point or thermal terms, and with collinear spin and no spin–orbit coupling.", "search": "The learned potential PET-MAD-S 1.6 proposed the structures: it dropped the atom on up to ten spots of each face (or of one, where they're alike) and put it at 16 random places in the sheet, all within 2.5 Å of the defect's middle, and relaxed 10 ways through, of which 2 had their minima relaxed in DFT. The minima and tops given here were then relaxed in r²SCAN+rVV10, with every atom free and the cell fixed, the tops by a climbing elastic band. The atom was also dropped into the widest channel in r²SCAN+rVV10 itself. The path is the lowest over all those hops, which may be joined through copies by symmetry. Hops that looked far lower than the highest weren't climbed. No path was tried on which the atom stays behind in place of one of the sheet's, so a lower route may exist.", "lab_check": "The barriers are unchecked, as we found no measured one for a metal's passage through a known opening. Against related measurements, mostly on supported sheets or bulk crystals, r²SCAN+rVV10 missed two of our marks. Taking a top under the free atom's energy plus 0.3 eV as passable, it gave 4 of 5 reported outcomes (3 of them inferred with DFT's help), but not the only one that was blocked, Au at bilayer silica. For K on graphene it gave a binding 46% (0.46 eV) stronger, and a height just over 7% lower, than those on graphite, against marks of 25% and 7%. It met our marks on 6 bond lengths in graphene's holes (1.2% off on average; 4 are EXAFS fits of N-doped carbon powders) and on adatoms' sites and magnetism (5 of 6 right, but not Co's site).", "known_errors": "The search can miss a lower path or minimum. A second one, with other random starts and twice the effort, moved 5 of 58 random cases' barriers by over 0.1 eV: one down by 0.4 eV (53%), and four up by 8 to 14%. Another learned potential led DFT to a barrier over 0.1 eV lower in 2 of 27 (by 4 to 5%), and to such a deeper minimum in 1 of 28 (by 7% of its binding). Cells about twice as large moved 10 barriers by 0.05 eV on average (1.5% of their mean, but 45% of the smallest), and their binding energies by up to 7%, though the cases that depend most on the k-mesh weren't among them. In 4 cases VASP, on the same structures, differed by up to 0.02 eV in the barrier (at most 8%) and up to 0.13 eV in the binding energy (29% of that one).", "definitions": "A minimum counts if the guest has pulled none of the sheet's atoms from its place and lies within 3.3 Å of the defect's axis, or else only where no other was found. A landing is the lowest such one that an atom dropped from that side relaxed into, which can lie within the sheet, or at which the proposed paths stopped at over 0.5 Å from the middle on that side, if the way from there has the same top. A barrier is the path's top over that landing, so it leaves out the energy to get away again afterwards. The binding energy is the free atom's and the empty sheet's, less that of the deepest minimum that counts, which needn't lie on the path. A height is over the sheet's middle plane, as that lies about the atom. The solid metal is bcc Li.", "empty_sheet": {"cell": "B36N36", "unstrained_lattice_constant_A": 2.499, "faces_are_alike": false, "widest_straight_channel_radius_to_the_nuclei_A": 1.52, "buckling_A": 1.64, "cell_moment_muB": {"r²SCAN+rVV10": 0.0, "HSE06+rVV10": 0.0, "rev-vdW-DF2": 0.0, "RPBE": 0.0}, "highest_filled_and_lowest_empty_level_from_the_upper_vacuum_eV": {"r²SCAN+rVV10": [-5.66, -1.74], "HSE06+rVV10": [-6.22, -1.52]}, "about": "This is the lowest form that was found from starts near the plain cut. One whose atoms have hopped to other sites could be lower.", "largest_move_as_the_opening_relaxed_A": 0.89}, "free_atom_moment_muB": {"r²SCAN+rVV10": 1.0, "HSE06+rVV10": 1.0, "rev-vdW-DF2": 1.0, "RPBE": 1.0}, "outcome": "In the atom's deepest minimum the rotated bond has turned back, so the defect is gone, which gains the sheet alone 7.2 eV in r²SCAN+rVV10. The lowest path that was found goes by way of that healed sheet, so its top is no barrier for passing through the defect, and neither that nor a binding energy is given.", "landing_from_above": {"height_A": 2.49, "nearest_neighbours_A": {"N": [2.43]}, "guest_hirshfeld_moment_muB": 0.75, "guest_bader_charge_e": 0.18, "sheet_bonds_opened": ["B–B from 1.69 to 2.50 Å", "N–N from 1.45 to 2.50 Å"], "sheet_bonds_made": ["B–N from 2.47 to 1.44 Å", "B–N from 2.64 to 1.44 Å"], "largest_move_of_a_sheet_atom_A": 1.05, "cell_moment_muB": {"r²SCAN+rVV10": 1.0, "HSE06+rVV10": 1.0, "rev-vdW-DF2": 1.0, "RPBE": 1.0}, "highest_filled_and_lowest_empty_level_from_the_upper_vacuum_eV": {"r²SCAN+rVV10": [-2.94, -1.73], "HSE06+rVV10": [-3.09, -1.75]}}, "landing_from_below": {"height_A": -3.45, "nearest_neighbours_A": {"N": [3.47], "B": [3.69, 3.69]}, "guest_hirshfeld_moment_muB": 0.82, "guest_bader_charge_e": 0.11, "sheet_bonds_opened": ["B–B from 1.69 to 2.50 Å", "N–N from 1.45 to 2.50 Å"], "sheet_bonds_made": ["B–N from 2.47 to 1.44 Å", "B–N from 2.64 to 1.44 Å"], "largest_move_of_a_sheet_atom_A": 1.05, "cell_moment_muB": {"r²SCAN+rVV10": 1.0, "HSE06+rVV10": 1.0, "rev-vdW-DF2": 1.0, "RPBE": 1.0}, "highest_filled_and_lowest_empty_level_from_the_upper_vacuum_eV": {"r²SCAN+rVV10": [-3.14, -1.47], "HSE06+rVV10": [-3.29, -1.63]}}, "top_of_the_path": {"height_A": 0.01, "nearest_neighbours_A": {"N": [1.68, 1.84, 1.92, 2.16], "B": [1.88, 2.01, 2.15]}, "guest_hirshfeld_moment_muB": 0.01, "guest_bader_charge_e": 0.86, "sheet_bonds_opened": ["N–N from 1.45 to 2.93 Å"], "largest_move_of_a_sheet_atom_A": 1.11, "cell_moment_muB": {"r²SCAN+rVV10": 1.0, "HSE06+rVV10": 1.0, "rev-vdW-DF2": 1.0, "RPBE": 1.0}, "highest_filled_and_lowest_empty_level_from_the_upper_vacuum_eV": {"r²SCAN+rVV10": [-5.55, -4.09], "HSE06+rVV10": [-6.26, -3.83]}, "energy_of_bending_the_sheet_alone_eV": 3.44}, "path": {"about": "From above to below, in r²SCAN+rVV10. Energies count from the landing from above, and the images' include the smearing's entropy.", "steps": [{"minimum_eV": 0.0, "height_A": 2.49, "nearest_neighbours_A": {"N": [2.43]}}, {"hop": "climbed", "top_eV": 7.44, "images_height_A": [2.49, 2.42, 1.57, 1.42, 0.01, -1.55, -2.41, -2.54, -2.48], "images_eV": [0.0, 0.21, 1.53, 6.02, 7.44, 3.98, 0.14, 0.03, 0.0], "images_cell_moment_muB": [1.0, 1.0, 1.0, 1.0, 1.0, 1.0, 1.0, 1.0, 1.0]}, {"minimum_eV": 0.0, "height_A": -2.48, "nearest_neighbours_A": {"N": [2.42]}}, {"hop": "not climbed, as it looked far lower than the highest"}, {"minimum_eV": 0.0, "height_A": -3.45, "nearest_neighbours_A": {"N": [3.47], "B": [3.69, 3.69]}}], "crosses_this_far_from_the_axis_A": 1.4, "higher_paths_tops_eV": [7.57]}, "structures": {"about": "Cartesian positions in Å, from r²SCAN+rVV10, of the guest and of 24 of the sheet's atoms about its way.", "cell": [[14.996, 0.0, 0.0], [-7.498, 12.987, 0.0], [0.0, 0.0, 14.0]], "empty": ["B -0.38 -0.44 -0.41", "N 0.29 0.62 0.12", "B -1.72 2.45 0.18", "N -0.36 1.90 0.38", "N -1.79 3.93 0.28", "B 0.43 -1.92 -0.59", "N 1.75 -2.51 -0.36", "B 1.76 0.66 0.34", "N 2.94 -0.26 0.14", "B 0.75 2.72 0.72", "N 1.98 1.99 0.79", "B -0.60 4.75 0.47", "N 0.67 4.13 0.76", "B 2.96 -1.73 -0.09", "B 3.22 2.64 0.67", "N -4.33 -0.40 -0.32", "B -4.41 -1.85 -0.41", "N -3.21 -2.63 -0.62", "B -3.01 0.27 -0.32", "N -1.82 -0.55 -0.58", "B -4.26 2.45 -0.03", "N -2.97 1.72 -0.06", "B -1.95 -1.98 -0.74", "N -0.71 -2.74 -0.86"], "landing_from_above": ["Li -1.87 -0.36 2.54", "B -0.62 0.37 0.03", "N 0.63 -0.36 0.01", "B -1.87 2.53 0.01", "N -0.62 1.80 0.01", "N -1.87 3.97 0.00", "B 0.63 -1.81 0.01", "N 1.87 -2.53 0.00", "B 1.88 0.36 0.00", "N 3.12 -0.36 -0.01", "B 0.63 2.53 0.00", "N 1.88 1.80 0.00", "B -0.62 4.69 0.00", "N 0.63 3.97 0.00", "B 3.12 -1.80 0.00", "B 3.13 2.53 0.00", "N -4.37 -0.36 0.01", "B -4.38 -1.81 0.01", "N -3.12 -2.53 0.00", "B -3.13 0.37 0.03", "N -1.87 -0.36 0.11", "B -4.38 2.53 0.00", "N -3.12 1.80 0.01", "B -1.87 -1.81 0.03", "N -0.62 -2.53 0.01"], "landing_from_below": ["Li -0.33 1.62 -3.43", "B -0.63 0.36 0.02", "N 0.62 -0.36 0.01", "B -1.88 2.53 0.02", "N -0.62 1.80 0.02", "N -1.87 3.97 0.01", "B 0.62 -1.80 0.00", "N 1.87 -2.53 0.00", "B 1.88 0.36 0.01", "N 3.12 -0.36 0.00", "B 0.63 2.53 0.02", "N 1.87 1.80 0.01", "B -0.62 4.69 0.01", "N 0.62 3.97 0.01", "B 3.12 -1.80 0.00", "B 3.13 2.53 0.00", "N -4.37 -0.36 0.00", "B -4.37 -1.80 0.00", "N -3.12 -2.53 0.00", "B -3.12 0.36 0.01", "N -1.87 -0.36 0.01", "B -4.37 2.53 0.00", "N -3.12 1.80 0.01", "B -1.87 -1.80 0.00", "N -0.62 -2.53 0.00"], "top_of_the_path": ["Li -0.98 0.93 -0.06", "B -0.30 -0.49 -1.09", "N 0.67 0.41 -0.90", "B -1.80 2.61 0.67", "N -0.64 2.02 1.18", "N -1.88 4.05 0.49", "B 0.48 -2.02 -0.85", "N 1.79 -2.52 -0.57", "B 1.87 0.63 -0.13", "N 3.04 -0.28 -0.19", "B 0.59 2.62 0.87", "N 1.87 1.87 0.60", "B -0.63 4.77 0.53", "N 0.63 4.06 0.68", "B 3.04 -1.73 -0.37", "B 3.13 2.56 0.52", "N -4.31 -0.37 -0.34", "B -4.38 -1.83 -0.32", "N -3.17 -2.61 -0.37", "B -3.02 0.33 -0.36", "N -1.79 -0.53 -0.82", "B -4.27 2.48 0.05", "N -2.97 1.75 0.07", "B -1.94 -1.97 -0.65", "N -0.72 -2.75 -0.70"]}, "run_times": ["relaxation with r²SCAN+rVV10 in our DFT code (2 atoms): 4 s on 8 vCPUs (AMD EPYC).", "starting structures, relaxed by the learned potential PET-MAD-S 1.6 (72 atoms): 128 s on 4 vCPUs (AMD EPYC).", "r²SCAN+rVV10 relaxations in our DFT code, with searches for lower electronic states, 19 runs (72 to 73 atoms): 30 to 200 s each on 16 vCPUs (AMD EPYC, Intel Xeon).", "a search for resting places and paths, by the learned potential PET-MAD-S 1.6 (73 atoms): 1,775 s on 8 vCPUs (Intel Xeon).", "r²SCAN+rVV10 climbing elastic band in our DFT code, with a search for lower electronic states at its top, 8 runs (73 atoms): 1,120 to 8,903 s each on 16 vCPUs (AMD EPYC, Intel Xeon).", "single points in our DFT code, with searches for lower electronic states, by r²SCAN+rVV10, rev-vdW-DF2, RPBE, 5 runs (1 to 73 atoms): 37 to 152 s each on 16 vCPUs (AMD EPYC, Intel Xeon).", "HSE06+rVV10 single point in our DFT code, started from r²SCAN+rVV10's, with searches for lower electronic states, 3 runs (73 atoms): 197 to 371 s each on 16 vCPUs (AMD EPYC, Intel Xeon).", "single points in our DFT code, with searches for lower electronic states, by r²SCAN+rVV10 (72 atoms): 120 s on 16 vCPUs (Intel Xeon).", "HSE06+rVV10 single point in our DFT code, started from r²SCAN+rVV10's, with searches for lower electronic states (1 atoms): 12 s on one H100.", "HSE06+rVV10 single point in our DFT code, started from r²SCAN+rVV10's, with searches for lower electronic states (72 atoms): 19 s on one H200.", "r²SCAN+rVV10 relaxation of the solid metal in our DFT code (1 atoms): 8 s on 8 vCPUs (AMD EPYC)."]}